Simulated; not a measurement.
{"series": "Substitutional Ge at the Frank partial of interstitial type in diamond-cubic elements", "what_changes": "the host", "about": "These values are gathered from the members' own records, and the series may have further members that aren't given here. A pair of members is compared in the methods that have both. The methods disagree on it if two put it in opposite orders, each by more than any stated margin, and it's otherwise too close to tell if one is within that margin. Signs are counted likewise. A percentage is null where the mean size is within the margin. Agreement between methods doesn't show that they're right.", "quantities": [{"quantity": "the binding energy at the best place found, with the Fermi level at mid-gap unless a note says otherwise, in eV (positive for attraction)", "methods_and_checks": ["Plane-wave PAW DFT, on periodic arrays of dislocations 1 to 4 nm apart. r²SCAN relaxed the structures, and the other methods are single points. This kind of calculation missed its small check against measurements. In Si, r²SCAN binds neutral O 44% and neutral B 90% more strongly than measured, and neutral Au 53% more weakly, though measurements average over sites. A weaker check of sites, mostly against images of nitride alloys, passed with 9 of 10: in eight cases in GaN, AlN and diamond (four from one experiment) r²SCAN puts the solute on the observed side of the core, as its size alone would, and in GaN it picks the dislocation that gathers more Al, but not the one that gathers more Mg. Binding energies in other hosts, and the charge levels, are unchecked."], "members": [{"member": "diamond", "r²SCAN": 3.98, "HSE06": 4.02, "dielectric-dependent r²SCAN hybrid": 4.04}, {"member": "Si", "r²SCAN": 0.13, "HSE06": 0.14, "dielectric-dependent r²SCAN hybrid": 0.13}], "agreement": {"margin": 0.03, "all methods": {"on_each_member's_sign": {"agree": 2, "disagree": 0}, "on_each_pair's_order": {"agree": 1, "disagree": 0}}, "HSE06 against r²SCAN": {"on_each_member's_sign": {"agree": 2, "disagree": 0}, "on_each_pair's_order": {"agree": 1, "disagree": 0}, "mean_difference": 0.025, "mean_absolute_difference_as_percent_of_the_mean_size": 1.2, "mean_absolute_difference_in_changes_between_members_as_percent_of_their_mean_size": 0.8}, "dielectric-dependent r²SCAN hybrid against r²SCAN": {"on_each_member's_sign": {"agree": 2, "disagree": 0}, "on_each_pair's_order": {"agree": 1, "disagree": 0}, "mean_difference": 0.03, "mean_absolute_difference_as_percent_of_the_mean_size": 1.5, "mean_absolute_difference_in_changes_between_members_as_percent_of_their_mean_size": 1.6}}}]}